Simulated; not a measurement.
{"formula": "Sc4IrPd2Sn", "space_group": "R-3m", "property": "relaxed structure and formation energy", "method": {"name": "r²SCAN", "program": "dft", "known_error": "On alloys and other crystals with few anions or none in our tests, it missed measured formation enthalpies by 0.05 eV per atom and volumes by 1.5% on average. Its competing phases and elements may have used any of our builds. Put on one zero, their energies agreed within 0.13 meV per atom in nine of ten, but about one magnetic run in fifty ended in another state."}, "notes": ["The values with spin–orbit coupling rest on a further run, with no atom moved. All the others leave it out.", "The hull is built from a list of measured and predicted phases of these elements, in the same method. Most of those were relaxed by a learned potential and then loosely by DFT, which in a few left the potential's cell as it was.", "In our tests the cohesive energies of 22 transition metals missed by 0.4 eV per atom on average, and a compound carries its elements' errors in proportion.", "The states at the Fermi level are averaged over about 0.1 eV.", "A label such as Sc1 counts that element's sites, in the structure's order.", "Our list of phases has no other structure of this formula, so none was compared.", "r²SCAN puts grey tin, the reference for Sn, about 0.1 eV per atom too far below white tin, the metal (against the real difference in Mehl et al., arXiv:2010.07168). So a metal's formation energy can be about 0.1 eV too high for each Sn atom, as our fit to measured intermetallics also finds, with a wide scatter. That changes its energy above the hull only where elemental Sn is a competing phase."], "structure": {"cell": {"a": 4.718, "c": 23.248}, "sites": [["Sc", "6c", 0, 0, 0.1154], ["Sc", "6c", 0, 0, 0.3678], ["Ir", "3a", 0, 0, 0], ["Pd", "6c", 0, 0, 0.2433], ["Sn", "3b", 0, 0, 0.5]], "relaxed_in": "r²SCAN", "before_relaxation": {"source": "a calculated one from the Alexandria database", "space_group": "R-3m", "cell": {"a": 4.739, "c": 23.345}, "sites": [["Sc", "6c", 0, 0, 0.1156], ["Sc", "6c", 0, 0, 0.368], ["Ir", "3a", 0, 0, 0], ["Pd", "6c", 0, 0, 0.2431], ["Sn", "3b", 0, 0, 0.5]]}}, "values": {"formation_energy_eV_per_atom": -0.908, "energy_above_hull_meV_per_atom": 34, "cohesive_energy_eV_per_atom": 5.24, "band_gap_eV": 0.0, "states_at_fermi_level_per_eV_per_atom": 0.52, "unenhanced_sommerfeld_coefficient_mJ_per_K2_per_mol_of_atoms": 1.22, "density_g_per_cm3": 7.82, "volume_Å3_per_atom": 18.68, "magnetic_order": "none", "formation_energy_with_spin_orbit_eV_per_atom": -0.901, "band_gap_with_spin_orbit_eV": 0.0, "states_at_fermi_level_with_spin_orbit_per_eV_per_atom": 0.53, "dimensions_of_bonding": 3, "is_polar": false, "nearest_neighbours_Å": {"Sc–Ir": 2.68, "Sc–Pd": 2.79, "Sc–Sn": 2.97}, "neighbours": {"Sc1": "1 Ir at 2.68 Å, 4 Pd (3 at 2.79 and 1 at 2.97 Å), 3 Sn at 2.97 Å and 6 Sc (3 at 3.31 and 3 at 3.62 Å)", "Sc2": "3 Ir at 2.84 Å, 4 Pd (1 at 2.89 and 3 at 3.01 Å), 1 Sn at 3.07 Å and 6 Sc (3 at 3.16 and 3 at 3.31 Å)", "Ir": "8 Sc (2 at 2.68 and 6 at 2.84 Å) [cube]", "Pd": "8 Sc at 2.79 to 3.01 Å and 3 Sn at 3.26 Å", "Sn": "8 Sc (6 at 2.97 and 2 at 3.07 Å) and 6 Pd at 3.26 Å"}, "shortest_distances_of_other_pairs_Å": {"Ir–Pd": 3.43}, "lowest_mixture_of_other_formulas": [{"formula": "Sc2IrPd", "space_group": "Fm-3m", "share_of_atoms": 0.5, "formation_energy_eV_per_atom": -1.041, "structure_is_from": "the Materials Project"}, {"formula": "Sc2Pd2Sn", "space_group": "P4/mbm", "share_of_atoms": 0.25, "formation_energy_eV_per_atom": -0.9, "structure_is_by_analogy": true}, {"formula": "Sc5Sn3", "space_group": "P6_3/mcm", "share_of_atoms": 0.2, "formation_energy_eV_per_atom": -0.753, "structure_is_from": "the Materials Project"}, {"formula": "ScPd", "space_group": "Pm-3m", "share_of_atoms": 0.05, "formation_energy_eV_per_atom": -0.908, "structure_is_from": "the Materials Project"}], "energy_above_that_mixture_meV_per_atom": 34}, "notes_on_the_results": {"notes": ["DFT reaches this structure both by itself and after a learned potential has taken the relaxation's first steps. No distortion of lower symmetry was looked for, except any that an order of spins or orbitals brings, so the crystal may be unstable against one.", "The formation energy is relative to hcp Sc (ferromagnetic in r²SCAN, unlike the real metal; the moments lower that metal by about 40 meV per Sc atom), fcc Ir, fcc Pd (ferromagnetic in r²SCAN, unlike the real metal; the moments lower that metal by about 10 meV per Pd atom) and grey Sn.", "No lower state came from starting with parallel spins."]}, "run_times": {"relaxation_and_ground_state": ["The learned potential PET-MAD, first guess at the structure, which DFT may not use (8 atoms): 12 s on 4 vCPUs (AMD EPYC).", "r²SCAN single point, 6 runs (8 atoms): from 9 s (64 k-points, spin-polarised) to 17 s (784 k-points) on 4 vCPUs (AMD EPYC), summing to 75 s.", "r²SCAN relaxation, 2 runs (8 atoms): 10 s (108 k-points, 4 steps) and 20 s (256 k-points, 6 steps) on 4 vCPUs (AMD EPYC).", "r²SCAN single point with band energies (8 atoms, 338 k-points, bands at 154 k-points): 9 s on 16 vCPUs (AMD EPYC).", "r²SCAN single point with density of states (8 atoms, 108 k-points, 864-point k-mesh for the density of states): 15 s on 4 vCPUs (AMD EPYC).", "r²SCAN+SOC single point with density of states (8 atoms, 108 k-points, 864-point k-mesh for the density of states): 16 s on 16 vCPUs (Intel Xeon).", "Together these used 15 vCPU-minutes."]}}